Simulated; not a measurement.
{"material": "amorphous In₅₆Sn₂₆Si₁₈ oxide", "nominal_atomic_percent": {"In": 20.59, "O": 63.24, "Si": 6.62, "Sn": 9.56}, "how_its_cells_were_made": "The learned potential PET-MAD-S 1.6 cooled 6 melts of about 99 atoms (starting temperature 3200 to 4000 K) at 70 to 89 K/ps, with its pressure corrected to DFT's, to 45% of their starting temperature, and then to 300 K in a few ps. VASP, in r²SCAN+rVV10 without spin, then relaxed each glass's atoms and volume at 0 K. Springs kept the hot anions from pairing. So fast a quench leaves more disorder than a real glass has, and the composition may really crystallise or unmix.", "cells": 6, "density": {"method": "The volume that VASP's r²SCAN+rVV10 gave after the learned potential's quench.", "known_error": "It was 4% from the measured density (root mean square) in 45 oxide glasses and dense films.", "g_per_cm3": 6.01}, "thermal_conductivity": {"method": "Calculated by the harmonic theory of Allen and Feldman, in r²SCAN+rVV10 without spin, by our plane-wave PAW DFT code. That relaxed each cell's atoms again at its volume, to 0.003 eV/Å, and found its force constants by perturbation theory, at 500 eV and Γ. They were interpolated to 4×4×4 wavevectors, with the long-ranged forces of the Born charges. A mode's diffusivity sums its couplings to the others by the heat flux, and we gave that sum's delta function a Gaussian's standard deviation of 1 to 1.2 meV, which is four spacings of the lower half of the modes. The modes have Bose–Einstein statistics, and the structure is frozen at every temperature. Anharmonicity, the long free paths of sound waves, any electrons' heat and a film's interfaces are left out.", "known_error": "It usually reads low, and it failed its check on films. For about 55 bulk oxide glasses at room temperature, it gave a median 0.8 of the measured value, and 0.65 to 1.1 for eight in ten. About a quarter of those were measured as diffusivities, which we multiplied by our own heat capacities. For 19 oxide and nitride films the median was 0.8 too, but that range was 0.5 to 1.6, and it predicted the changes between one laboratory's films no better than assuming none. In–Zn and In–Ga–Zn oxides read 0.45 to 0.75, and no oxide of Hf or Zr could be checked. Other temperatures are nearly unchecked, and the cold values can be much lower still, as Si₃N₄'s was at 100 K.", "numerical_tests": "In tests on three to fourteen oxide cells each, other k-points, a higher cutoff or HSE06 moved the value at 300 K by under 2%. Twice the atoms moved Al₂O₃'s by 2%, and SiO₂'s by −1 ± 8%. VASP's force constants, with our own sum, agreed within 3% in two cells.", "at_300_k_w_per_m_k": 0.7, "its_standard_error_over_the_cells": 0.01, "by_cell_at_300_k_w_per_m_k": {"1": 0.699, "2": 0.702, "3": 0.694, "4": 0.702, "5": 0.74, "6": 0.662}, "thermal_diffusivity_at_300_k_mm2_per_s": 0.296, "by_temperature_w_per_m_k": {"100 K": 0.404, "150 K": 0.524, "200 K": 0.605, "250 K": 0.661, "300 K": 0.7, "400 K": 0.748, "500 K": 0.775, "600 K": 0.791}}, "minimum_thermal_conductivity": {"method": "Cahill and Pohl's formula, for comparison, with the speeds of sound from Voigt's averages of VASP's r²SCAN+rVV10 elastic constants. For those a learned potential proposed how the ions follow a strain.", "known_error": "For about 75 oxides and nitrides, the value at 300 K was a median 1.0 times the measured one, and 0.7 to 1.6 for eight in ten. Such cells' Young's moduli average about a fifth under the measured ones, so the speeds are probably a tenth low.", "longitudinal_and_transverse_speeds_km_per_s": [5.23, 2.58], "at_300_k_w_per_m_k": 0.93, "at_high_temperature_w_per_m_k": 1.0}, "thermodynamics": {"method": "Our harmonic sums over the same r²SCAN+rVV10 modes of our DFT code, at constant volume.", "known_error": "They weren't checked against measurements. They leave out anharmonicity, expansion, the glass transition and the configurational entropy.", "heat_capacity_j_per_g_k": {"100 K": 0.17, "150 K": 0.249, "200 K": 0.311, "250 K": 0.358, "300 K": 0.393, "400 K": 0.44, "500 K": 0.467, "600 K": 0.484}, "vibrational_entropy_at_300_k_j_per_k_and_mole_of_atoms": 20.1, "zero_point_energy_mev_per_atom": 71.2}, "vibrations": {"method": "Our sums over the same harmonic r²SCAN+rVV10 modes and Allen–Feldman diffusivities of our DFT code, with the cells pooled. A participation ratio is 1 where all atoms share a mode's energy equally.", "known_error": "They weren't checked against measurements. In four cells of various glasses, VASP's wavenumbers agreed within about 5 cm⁻¹ (root mean square). So small a cell describes the lowest band poorly, and overstates a localised mode's participation ratio.", "columns": ["per cent of the modes", "their mean diffusivity in mm²/s", "per cent of the conductivity at 300 K", "their mean participation ratio at Γ", "per cent of the infrared intensity at Γ, by the Born charges of every cell"], "by_wavenumber_per_cm": {"0 to 100": [10.0, 0.545, 24.6, 0.24, 1.3], "100 to 200": [19.6, 0.394, 33.8, 0.34, 5.8], "200 to 300": [16.1, 0.257, 16.8, 0.38, 11.2], "300 to 400": [11.3, 0.177, 7.3, 0.28, 12.8], "400 to 500": [11.8, 0.204, 7.5, 0.26, 18.7], "500 to 600": [11.8, 0.206, 6.5, 0.25, 15.9], "600 to 700": [8.2, 0.143, 2.6, 0.14, 8.3], "700 to 800": [3.3, 0.048, 0.3, 0.05, 3.7], "800 to 900": [3.2, 0.056, 0.2, 0.06, 7.7], "900 to 1000": [3.5, 0.095, 0.3, 0.07, 10.9], "1000 to 1100": [1.0, 0.057, 0.0, 0.03, 3.2], "1100 to 1200": [0.1, 0.05, 0.0, 0.02, 0.3]}}, "dielectric_response": {"method": "Perturbation theory in r²SCAN+rVV10 by our DFT code, on a shifted 2×2×2 mesh, with the ions' part from the harmonic modes at Γ. One soft mode can dominate that part in a cell, so these are medians over every cell.", "known_error": "These weren't themselves checked against measurements. In 356 oxide cells both constants were a median 2% above those of a method in VASP, whose static constant erred by about 25% against measured oxides. That one was 1.6 to 1.8 times too high for five of nine films with much La or Zr, and only 0.4 to 0.6 of the four highest measured constants, those of Nb₂O₅, SrTa₂O₆, LaLuO₃ and a bismuth borate.", "electronic_dielectric_constant": 3.92, "static_dielectric_constant": 13.9, "mean_born_charges_e": {"In": 3.31, "O": -2.02, "Si": 3.36, "Sn": 3.96}}, "run_times": ["r²SCAN+rVV10 relaxation, perturbation theory with a field and Allen–Feldman sums in our DFT code, 6 runs (98 to 103 atoms): 430 to 749 s each on 16 vCPUs (AMD EPYC)."]}